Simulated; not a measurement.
{"step": "Mo(N(CH3)2)2(NH)* + H* → Mo(N(CH3)2)(NH)* + HN(CH3)2*", "face": "β-Mo₂N(001)", "about": "Part of a network of reactions for the thermal atomic layer deposition of Mo2N on itself. The slab was cut from the crystal at rev-vdW-DF2's lattice (a = 4.244, c = 7.987 Å), and is 10.3 Å thick, with its lowest 67% of atoms held and Mo and N outermost. In rev-vdW-DF2 it had the lowest surface energy of 12 endings with the film's own formula, of 8 low-index faces that aren't polar, each in its smallest cell. In rev-vdW-DF2's tests of this slab with Cl, CO and an adatom, a finer k-mesh than the energies' moved an energy of adsorption by up to 0.03 eV (1.3%), a wider cell (where the site was the same) by 0.01 eV (0.4%), and more held layers by 0.01 eV (0.6%), where the percentages are of those energies' mean size. In rev-vdW-DF2 3.5% of the bulk crystal's phonon modes are imaginary, down to 125i cm⁻¹, so it may distort, though this slab didn't. By that functional's static energies this ending would take up more N wherever the film is stable, so a lone fragment here binds to a face that would probably be partly covered. Vibrations are taken on a rigid slab, so by the reduced mass the stretch of a bond to one of its N, other than H's, can be a quarter or more too low. The film is taken to be this form of the crystal, though it may grow in another, or be amorphous.", "method": "Plane-wave PAW DFT in our DFT code. rev-vdW-DF2 made the structures and vibrations, from starts that learned potentials proposed, and r²SCAN+rVV10, optB88-vdW and RPBE are single points on those structures. optB88-vdW is close kin to rev-vdW-DF2, so their agreement shows little, and RPBE has no dispersion, so it binds large fragments too weakly. A star marks what is adsorbed. Each fragment is alone in its cell on a clean face, where a film that grows is crowded and rough. Energies are electronic, with no zero-point energy unless they say so. The slab is Mo72N36, with its lowest 72 atoms held, in a cell of 1.08 nm² by 30 Å, with a dipole correction. Its k-mesh is 2×2 shifted for structures and 3×3 shifted for energies, which are extrapolated from a Gaussian smearing of 0.2 eV. Each energy had a search for lower electronic states. rev-vdW-DF2's also tested for a magnet, and the other methods have spin only where it found one. Wavenumbers are with the slab held still, so by the reduced mass the stretch of a bond to one of its atoms is too low, by up to about half where that atom is much the lighter. Reactants and products are each at their lowest found, and apart, from runs that aren't among those timed here. Atoms count as bonded within 1.22 times the sum of their covalent radii plus 0.1 Å, and hollows of different stacking aren't told apart.", "search": "The learned potential PET-MAD began 36 scans and 80 guesses with the bonds half made, and refined the lowest, which it also tried at 24 other places. Another learned potential climbed from 32 copies of the lowest tops. DFT tried 2 of the lowest paths, and a lower one may exist. Moves between sites and conformers are taken to be faster than the step. One calculator jumped between all these structures, which is the likely cause of any warning on its trajectory's energy.", "known_errors": ["Against 15 barriers of small molecules on Ru, Rh, Ir and NiAl, derived from measurements (three are those of functionals that match molecular beams, one of them RPBE), the mean absolute error was 0.41 eV (46% of the mean size) in rev-vdW-DF2, 0.50 (55%) in r²SCAN+rVV10, 0.35 (39%) in optB88-vdW and 0.16 (18%) in RPBE. On average rev-vdW-DF2 put the 7 from the gas 0.56 eV (77%) too low, the 5 splittings on the surface 0.29 eV (31%) too low and the 3 recombinations 0.28 eV (22%) too high. In rev-vdW-DF2, 29 differences between them of over 0.2 eV (0.87 on average) were 58% off, and 86% had the right sign. So rev-vdW-DF2 missed our pass mark (0.2 eV and 25%, with differences under 50% off and 85% right in sign). RPBE met it. Trends between faces are barely tested. No measured case had a halogen, a precursor or a large ligand, or was on Mo or a silicide.", "In all 26 whole reactions that were checked against tabulated enthalpies (of metal halides, carbonyls and RuO₄), all four methods put the way from the gaseous precursor to the film too far uphill, by a mean 1.6 to 1.9 eV a molecule (47% to 57% of the mean size). Their spread doesn't show this error, and how it's shared among the steps is unknown.", "A random 162 steps were searched again on PET-MAD alone, about three times as hard and from another seed. In rev-vdW-DF2 its top was over 0.1 eV lower (about 14% of a typical barrier) in 24, and that much higher in 11. Only 10 of the lower ones were converged saddles that lead to the products, and those were at most 0.5 eV lower.", "As a test of the program alone, VASP made r²SCAN+rVV10 single points on the same structures for 1099 steps of smaller fragments without spin. Its barriers differed from our DFT code's by a mean 0.004 eV (0.6% of their mean size), and by at most 0.03."], "outcome": "The top is a saddle that was converged on DFT's forces, with a negative curvature along its mode. DFT relaxations from its two sides gave the structures before and after it. Those could stop at 0.05 eV/Å, so either may be a shelf and no true minimum. It's the highest point of a path of several stages, not all of which DFT followed.", "top_above_the_reactants_eV": {"rev-vdW-DF2": 1.7, "r²SCAN+rVV10": 1.89, "optB88-vdW": 1.66, "RPBE": 1.48, "range": "0.41 eV, 24% of their mean size (0.23 eV without RPBE)"}, "reaction_energy_eV": {"rev-vdW-DF2": 0.08, "r²SCAN+rVV10": 0.21, "optB88-vdW": 0.05, "RPBE": -0.32, "range": "0.53 eV, 321% of their mean size (0.16 eV without RPBE)", "signs": "differ, but only by RPBE's"}, "rates": {"about": "By transition-state theory, at kT/h over the highest in free energy of the top and the two sides, with no tunnelling, diffusion or count of equivalent paths. Where two fragments meet, a constant is per site, and is to be multiplied by both coverages. The adsorbate's atoms vibrate harmonically on a rigid slab, with imaginary modes and those under 50 cm⁻¹ raised to that, which understates the entropy of what is loosely bound.", "°C": [200, 300, 400], "forward": {"rev-vdW-DF2_zero_point_change_to_the_top_eV": 0.13, "rev-vdW-DF2_prefactor_over_the_top_at_300_°C_per_s": "1.5e+14", "log10_rate_constant_per_s": {"rev-vdW-DF2": [-5.4, -1.9, 0.5], "r²SCAN+rVV10": [-7.5, -3.6, -1.0], "optB88-vdW": [-5.0, -1.6, 0.8], "RPBE": [-3.1, 0.0, 2.1], "range": [4.4, 3.6, 3.1], "range_without_RPBE": [2.5, 2.0, 1.8]}}, "backward": {"rev-vdW-DF2_zero_point_change_to_the_top_eV": -0.08, "rev-vdW-DF2_prefactor_over_the_top_at_300_°C_per_s": "7.5e+12", "log10_rate_constant_per_s": {"rev-vdW-DF2": [-3.5, -0.6, 1.4], "r²SCAN+rVV10": [-4.3, -1.2, 0.9], "optB88-vdW": [-3.5, -0.6, 1.4], "RPBE": [-5.5, -2.2, 0.0], "range": [2.0, 1.6, 1.4], "range_without_RPBE": [0.8, 0.6, 0.5]}}}, "in_rev-vdW-DF2": {"apart": {"Mo(N(CH3)2)2(NH)*": "Mo to 4 Mo and 1 N; N to 1 Mo (×2); N to 2 Mo", "H*": "H to 4 Mo", "Mo(N(CH3)2)(NH)*": "Mo to 4 Mo; N to 1 Mo (×2)", "HN(CH3)2*": "N to 1 Mo"}, "along_the_path": {"before": {"eV_against_the_top_on_the_structures_mesh": -0.38, "parting_Mo1–N15_Å": 2.25, "forming_N15–H22_Å": 1.04, "bonded": "Mo to 4 Mo; N to 1 Mo (×2)"}, "top": {"eV_against_the_top_on_the_structures_mesh": 0.0, "parting_Mo1–N15_Å": 2.81, "forming_N15–H22_Å": 1.05, "bonded": "Mo to 4 Mo; N to 1 Mo (×3)"}, "after": {"eV_against_the_top_on_the_structures_mesh": -0.23, "parting_Mo1–N15_Å": 3.26, "forming_N15–H22_Å": 1.04, "bonded": "Mo to 5 Mo; N to 1 Mo (×3)"}}, "at_the_top": {"bonds_to_the_slab_Å": {"Mo1–Mo(s)": [2.61, 2.74, 2.82, 2.85], "N6–Mo(s)": [2.19], "N15–Mo(s)": [2.46], "N20–Mo(s)": [2.02]}, "own_bonds_Å": {"Mo1–N6": 2.12, "C2–N6": 1.47, "N6–C7": 1.47, "C11–N15": 1.48, "N15–C16": 1.48, "Mo1–N20": 1.89}, "bader_charge_e": -0.48, "bader_charges_e": {"Mo1": 0.89, "C2": 0.3, "N6": -1.09, "C7": 0.3, "C11": 0.3, "N15": -1.04, "C16": 0.28, "N20": -1.15}, "work_function_eV": {"clean": 4.15, "with_it": 3.04}, "d_band_centre_of_the_bonded_atoms_when_clean_eV": -0.3, "largest_move_of_a_slab_atom_Å": 0.15, "wavenumbers_cm-1": "139i 76 82 94 99 111 113 135 145 157 164 191 222 236 242 278 282 293 299 355 422 432 441 508 583 687 857 905 981 990 1010 1036 1059 1101 1103 1113 1174 1196 1219 1367 1369 1386 1389 1400 1408 1411 1420 1425 1430 1433 1436 1438 2780 2856 2871 2896 2903 2911 2921 2948 2980 3013 3016 3021 3029 3303", "structure_Å": "Mo1 0.00 0.00 1.58; C2 1.30 -2.57 2.70; H3 1.08 -2.40 3.77; H4 2.18 -3.24 2.63; H5 0.43 -3.05 2.23; N6 1.61 -1.30 2.02; C7 2.78 -0.71 2.68; H8 2.96 0.32 2.33; H9 3.70 -1.31 2.47; H10 2.64 -0.70 3.78; C11 -2.92 1.35 2.94; H12 -3.42 2.06 3.61; H13 -2.48 0.54 3.53; H14 -3.65 0.91 2.24; N15 -1.85 2.03 2.17; C16 -0.84 2.61 3.08; H17 -1.31 3.23 3.86; H18 -0.28 1.79 3.58; H19 -0.12 3.21 2.50; N20 -1.43 -1.22 1.78; H21 -1.99 -1.69 2.50; H22 -2.32 2.83 1.68; Mo(s) -1.55 -1.35 -0.23; Mo(s) 1.42 1.61 -0.25; Mo(s) -1.48 1.63 -0.22; Mo(s) 1.45 -1.29 -0.17"}}, "run_times": ["a search for a fragment's poses with the learned potential PET-MAD (129 atoms): 1,363 s on 16 vCPUs (Intel Xeon).", "a search for a step's saddles with the learned potential PET-MAD (130 atoms): 5,779 s on 16 vCPUs (Intel Xeon).", "rev-vdW-DF2 search for a saddle and its ends in our DFT code, with the learned potential PET-MAD choosing the steps (130 atoms): 6,306 s on 16 vCPUs (Intel Xeon).", "rev-vdW-DF2 relaxation of a slab in our DFT code (108 atoms): 56 s on 16 vCPUs (AMD EPYC).", "rev-vdW-DF2 single point on a slab in our DFT code, with a search for lower electronic states, 3 runs (108 to 130 atoms): 44 to 1,384 s each on 16 vCPUs (AMD EPYC, Intel Xeon).", "r²SCAN+rVV10 single point on a slab in our DFT code, with a search for lower electronic states, 2 runs (108 to 130 atoms): 206 to 729 s each on 16 vCPUs (AMD EPYC, Intel Xeon).", "optB88-vdW single point on a slab in our DFT code, with a search for lower electronic states, 2 runs (108 to 130 atoms): 103 to 107 s each on 16 vCPUs (AMD EPYC, Intel Xeon).", "RPBE single point on a slab in our DFT code, with a search for lower electronic states, 2 runs (108 to 130 atoms): 61 to 83 s each on 16 vCPUs (AMD EPYC).", "searches for saddles and their ends with a learned potential, and not DFT (130 atoms): 27 s on one shared H100.", "rev-vdW-DF2 force constants of an adsorbate by finite differences in our DFT code, 4 runs (130 atoms): 864 to 2,247 s each on 16 vCPUs (AMD EPYC, Intel Xeon)."]}